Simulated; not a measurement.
{"series": "GaN with n Zn on cation sites and n Zr on cation sites, in a cell of 48 formula units, as a film at 0% strain", "what_changes": "the number n", "about": "These values are gathered from the members' own records, and the series may have further members that aren't given here. A pair of members is compared in the methods that have both. The methods disagree on it if two put it in opposite orders, each by more than any stated margin, and it's otherwise too close to tell if one is within that margin. Signs are counted likewise. A percentage is null where the mean size is within the margin. Agreement between methods doesn't show that they're right.", "quantities": [{"quantity": "the wurtzite phase's gap, in eV", "methods_and_checks": ["DFT, from structures that the learned potential PET-MAD proposed. Each semilocal functional has its own relaxations, and any other method is a single point on those of r²SCAN+rVV10. A film is a bulk cell, strained from its own composition's stress-free wurtzite phase. The gap counts a defect's level. The nearest checks against measurements follow. The HSE06 gap, against AlScN, AlBN, AlYN and ZnMgO films: 12% off on 13 values (mark 10%); the changes are 39% off; 7 of 8 go the right way. This missed our marks."], "members": [{"member": "n = 0 (Ga48N48)", "r²SCAN+rVV10": 2.37, "r²SCAN": 2.36, "PBEsol": 1.89, "LDA": 2.13, "HSE06": 3.26, "G₀W₀@r²SCAN": 3.6}, {"member": "n = 4 (Ga40Zn4Zr4N48)", "r²SCAN+rVV10": 2.05, "r²SCAN": 2.06, "PBEsol": 1.61, "LDA": 1.8, "HSE06": 2.92}, {"member": "n = 8 (Ga32Zn8Zr8N48)", "r²SCAN+rVV10": 1.74, "r²SCAN": 1.76, "PBEsol": 1.34, "LDA": 1.49, "HSE06": 2.59}], "agreement": {"margin": 0.03, "all methods": {"on_each_member's_sign": {"agree": 3, "disagree": 0}, "on_each_pair's_order": {"agree": 3, "disagree": 0}}, "r²SCAN against r²SCAN+rVV10": {"on_each_member's_sign": {"agree": 3, "disagree": 0}, "on_each_pair's_order": {"agree": 3, "disagree": 0}, "mean_difference": 0.00667, "mean_absolute_difference_as_percent_of_the_mean_size": 0.6, "mean_absolute_difference_in_changes_between_members_as_percent_of_their_mean_size": 4.8}, "PBEsol against r²SCAN+rVV10": {"on_each_member's_sign": {"agree": 3, "disagree": 0}, "on_each_pair's_order": {"agree": 3, "disagree": 0}, "mean_difference": -0.44, "mean_absolute_difference_as_percent_of_the_mean_size": 21.4, "mean_absolute_difference_in_changes_between_members_as_percent_of_their_mean_size": 12.7}, "LDA against r²SCAN+rVV10": {"on_each_member's_sign": {"agree": 3, "disagree": 0}, "on_each_pair's_order": {"agree": 3, "disagree": 0}, "mean_difference": -0.247, "mean_absolute_difference_as_percent_of_the_mean_size": 12.0, "mean_absolute_difference_in_changes_between_members_as_percent_of_their_mean_size": 1.6}, "HSE06 against r²SCAN+rVV10": {"on_each_member's_sign": {"agree": 3, "disagree": 0}, "on_each_pair's_order": {"agree": 3, "disagree": 0}, "mean_difference": 0.87, "mean_absolute_difference_as_percent_of_the_mean_size": 42.4, "mean_absolute_difference_in_changes_between_members_as_percent_of_their_mean_size": 6.3}}}, {"quantity": "the barrier to uniform reversal by the layered hexagonal structure, in meV per formula unit", "methods_and_checks": ["DFT, from structures that the learned potential PET-MAD proposed. Each semilocal functional has its own relaxations, and any other method is a single point on those of r²SCAN+rVV10. A film is a bulk cell, strained from its own composition's stress-free wurtzite phase. A barrier is its top over the starting state, so it leaves out the larger climb from any lower structure on the way. Barriers have no measured values. The nearest checks against measurements follow, for r²SCAN+rVV10. The steepest slope of a uniform reversal's energy against its polarisation, in stress-free cells, against alloy films' coercive fields: 4.0 times as large on 9 values (mark 50%). This missed our marks. In clamped AlScN it's 6 times. Films switch by nuclei and moving walls. That slope's relative changes, against those of coercive fields: the changes are 39% off; 12 of 14 go the right way. This met our marks."], "members": [{"member": "n = 0 (Ga48N48)", "r²SCAN+rVV10": 586.3, "r²SCAN": 577.3, "PBEsol": 559.0, "LDA": 587.4, "HSE06": 584.1, "RPA@r²SCAN": 597.7}, {"member": "n = 4 (Ga40Zn4Zr4N48)", "r²SCAN+rVV10": 446.8, "r²SCAN": 441.7, "PBEsol": 423.5, "LDA": 445.3, "HSE06": 447.8}, {"member": "n = 8 (Ga32Zn8Zr8N48)", "r²SCAN+rVV10": 363.0, "r²SCAN": 360.3, "PBEsol": 341.6, "LDA": 358.4, "HSE06": 365.9}], "agreement": {"margin": 2.0, "all methods": {"on_each_member's_sign": {"agree": 3, "disagree": 0}, "on_each_pair's_order": {"agree": 3, "disagree": 0}}, "r²SCAN against r²SCAN+rVV10": {"on_each_member's_sign": {"agree": 3, "disagree": 0}, "on_each_pair's_order": {"agree": 3, "disagree": 0}, "mean_difference": -5.6, "mean_absolute_difference_as_percent_of_the_mean_size": 1.2, "mean_absolute_difference_in_changes_between_members_as_percent_of_their_mean_size": 2.8}, "PBEsol against r²SCAN+rVV10": {"on_each_member's_sign": {"agree": 3, "disagree": 0}, "on_each_pair's_order": {"agree": 3, "disagree": 0}, "mean_difference": -24.0, "mean_absolute_difference_as_percent_of_the_mean_size": 5.2, "mean_absolute_difference_in_changes_between_members_as_percent_of_their_mean_size": 2.6}, "LDA against r²SCAN+rVV10": {"on_each_member's_sign": {"agree": 3, "disagree": 0}, "on_each_pair's_order": {"agree": 3, "disagree": 0}, "mean_difference": -1.67, "mean_absolute_difference_as_percent_of_the_mean_size": 0.5, "mean_absolute_difference_in_changes_between_members_as_percent_of_their_mean_size": 2.6}, "HSE06 against r²SCAN+rVV10": {"on_each_member's_sign": {"agree": 3, "disagree": 0}, "on_each_pair's_order": {"agree": 3, "disagree": 0}, "mean_difference": 0.567, "mean_absolute_difference_as_percent_of_the_mean_size": 0.4, "mean_absolute_difference_in_changes_between_members_as_percent_of_their_mean_size": 2.3}}}, {"quantity": "the barrier on the lowest free path found, in meV per formula unit", "methods_and_checks": ["DFT, from structures that the learned potential PET-MAD proposed. Each semilocal functional has its own relaxations, and any other method is a single point on those of r²SCAN+rVV10. A film is a bulk cell, strained from its own composition's stress-free wurtzite phase. A barrier is its top over the starting state, so it leaves out the larger climb from any lower structure on the way. On a free path the rows of atoms needn't reverse in step, so its barrier depends on the cell's size. The main method is r²SCAN+rVV10. The other methods have only the saddle that is highest in the main one. Barriers have no measured values. The nearest checks against measurements follow, for r²SCAN+rVV10. The steepest slope of a uniform reversal's energy against its polarisation, in stress-free cells, against alloy films' coercive fields: 4.0 times as large on 9 values (mark 50%). This missed our marks. In clamped AlScN it's 6 times. Films switch by nuclei and moving walls. That slope's relative changes, against those of coercive fields: the changes are 39% off; 12 of 14 go the right way. This met our marks."], "members": [{"member": "n = 0 (Ga48N48)", "r²SCAN+rVV10": 128.0, "r²SCAN": 121.4, "PBEsol": 120.1, "LDA": 128.4, "HSE06": 119.5}, {"member": "n = 4 (Ga40Zn4Zr4N48)", "r²SCAN+rVV10": 103.4, "r²SCAN": 97.5, "PBEsol": 96.5, "LDA": 103.5, "HSE06": 94.7}, {"member": "n = 8 (Ga32Zn8Zr8N48)", "r²SCAN+rVV10": 88.1, "r²SCAN": 83.9, "PBEsol": 83.6, "LDA": 88.3, "HSE06": 82.7}], "agreement": {"margin": 2.0, "all methods": {"on_each_member's_sign": {"agree": 3, "disagree": 0}, "on_each_pair's_order": {"agree": 3, "disagree": 0}}, "r²SCAN against r²SCAN+rVV10": {"on_each_member's_sign": {"agree": 3, "disagree": 0}, "on_each_pair's_order": {"agree": 3, "disagree": 0}, "mean_difference": -5.57, "mean_absolute_difference_as_percent_of_the_mean_size": 5.2, "mean_absolute_difference_in_changes_between_members_as_percent_of_their_mean_size": 6.0}, "PBEsol against r²SCAN+rVV10": {"on_each_member's_sign": {"agree": 3, "disagree": 0}, "on_each_pair's_order": {"agree": 3, "disagree": 0}, "mean_difference": -6.43, "mean_absolute_difference_as_percent_of_the_mean_size": 6.0, "mean_absolute_difference_in_changes_between_members_as_percent_of_their_mean_size": 8.5}, "LDA against r²SCAN+rVV10": {"on_each_member's_sign": {"agree": 3, "disagree": 0}, "on_each_pair's_order": {"agree": 3, "disagree": 0}, "mean_difference": 0.233, "mean_absolute_difference_as_percent_of_the_mean_size": 0.2, "mean_absolute_difference_in_changes_between_members_as_percent_of_their_mean_size": 0.8}, "HSE06 against r²SCAN+rVV10": {"on_each_member's_sign": {"agree": 3, "disagree": 0}, "on_each_pair's_order": {"agree": 3, "disagree": 0}, "mean_difference": -7.53, "mean_absolute_difference_as_percent_of_the_mean_size": 7.1, "mean_absolute_difference_in_changes_between_members_as_percent_of_their_mean_size": 8.3}}}, {"quantity": "the polarisation that reverses by the layered hexagonal structure, in μC/cm²", "methods_and_checks": ["DFT, from structures that the learned potential PET-MAD proposed. Each semilocal functional has its own relaxations, and any other method is a single point on those of r²SCAN+rVV10. A film is a bulk cell, strained from its own composition's stress-free wurtzite phase. The nearest checks against measurements follow, for r²SCAN+rVV10. The polarisation, against the remanent one of AlScN, AlBN, AlYN, AlGdN, GaScN and ZnMgO films: 7% off on 15 values (mark 10%); the changes are 37% off; 6 of 6 go the right way. This met our marks."], "members": [{"member": "n = 0 (Ga48N48)", "r²SCAN+rVV10": 134.2, "r²SCAN": 133.6, "PBEsol": 133.6, "LDA": 136.6}, {"member": "n = 4 (Ga40Zn4Zr4N48)", "r²SCAN+rVV10": 126.7, "r²SCAN": 126.3, "PBEsol": 126.6, "LDA": 128.9}, {"member": "n = 8 (Ga32Zn8Zr8N48)", "r²SCAN+rVV10": 121.2, "r²SCAN": 121.0, "PBEsol": 121.3, "LDA": 123.2}], "agreement": {"margin": 0.3, "all methods": {"on_each_member's_sign": {"agree": 3, "disagree": 0}, "on_each_pair's_order": {"agree": 3, "disagree": 0}}, "r²SCAN against r²SCAN+rVV10": {"on_each_member's_sign": {"agree": 3, "disagree": 0}, "on_each_pair's_order": {"agree": 3, "disagree": 0}, "mean_difference": -0.4, "mean_absolute_difference_as_percent_of_the_mean_size": 0.3, "mean_absolute_difference_in_changes_between_members_as_percent_of_their_mean_size": 3.1}, "PBEsol against r²SCAN+rVV10": {"on_each_member's_sign": {"agree": 3, "disagree": 0}, "on_each_pair's_order": {"agree": 3, "disagree": 0}, "mean_difference": -0.2, "mean_absolute_difference_as_percent_of_the_mean_size": 0.2, "mean_absolute_difference_in_changes_between_members_as_percent_of_their_mean_size": 5.4}, "LDA against r²SCAN+rVV10": {"on_each_member's_sign": {"agree": 3, "disagree": 0}, "on_each_pair's_order": {"agree": 3, "disagree": 0}, "mean_difference": 2.2, "mean_absolute_difference_as_percent_of_the_mean_size": 1.7, "mean_absolute_difference_in_changes_between_members_as_percent_of_their_mean_size": 3.1}}}]}